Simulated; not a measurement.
{"formula": "Sc5Ir", "space_group": "C2/m", "property": "altermagnetism and spin splitting", "method": {"name": "r²SCAN", "program": "dft", "known_error": "Its classing of a given order agreed with a second analysis for all 137 antiferromagnets in our tests, so it is as sure as the calculated order and structure."}, "notes": ["The values leave out spin–orbit coupling.", "The remaining notes are on the crystal's structure and ground state.", "r²SCAN can give a metal moments that are too large, or that the real one lacks, and can choose the wrong order."], "values": {"is_altermagnet": false, "largest_spin_moment_within_a_sphere_μB": 0.46}, "structure": {"cell": {"a": 11.183, "b": 3.346, "c": 7.682, "beta": 112.08}, "sites": [["Sc", "2a", 0, 0, 0], ["Sc", "4i", 0.3347, 0, 0.2093], ["Sc", "4i", 0.3627, 0, 0.6299], ["Ir", "2c", 0, 0, 0.5]], "relaxed_in": "r²SCAN", "starting_structure": "a calculated one from the Alexandria database"}, "ground_state": {"method": "r²SCAN", "program": "dft", "energy_above_hull_meV_per_atom": 86, "magnetic_order": "antiferromagnetic"}, "notes_on_the_results": {"notes": ["In the calculated order, spins are parallel out to 3.35 Å, and opposed in all of the Sc1–Sc1 pairs at 5.84 Å and in none at 6.69 Å. An element's sites are numbered as they come in the structure. The real crystal's pattern can be another.", "It isn't an altermagnet, since a translation takes one spin's atoms to the other's, which makes the two spins' bands the same at every k-point. None of the orders that were searched is one."]}}